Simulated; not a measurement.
{"formula": "Ta2MoIr", "space_group": "P4/mmm", "property": "optical response and colour of a metal", "method": {"name": "r²SCAN", "program": "dft", "known_error": "In our tests on 21 metals, its reflectance near 633 nm missed the measured one by 4 percentage points in the median, but by 19 to 28 in copper, TiN and AuAl₂, and in an earlier test by 38 in VN."}, "notes": ["The spectrum is that of independent particles, without local fields or spin–orbit coupling. The free electrons' damping isn't calculated, but taken as 0.1 eV. The transitions between bands are smeared by 0.1 eV, and their lifetimes, which would smooth peaks and dips, are left out.", "A reflectance is a flat surface's at normal incidence, and the colour is that of its mirror reflection in daylight. They and ε are means over polarisations. The film is free-standing and has that mean ε, and the sunlight is AM1.5G. The sphere is far smaller than the wavelength, and a value for a range is a mean over photon energy.", "The lowest plasmon is taken as the first energy at which ε₁ rises through zero with an ε₂ under 2, or under 5 if that zero is sharp. The strongest peak of energy loss can lie far higher. Over 8 eV ε₁ often grazes zero, so the plasmon can be many eV wide, and another zero could have counted. Its energy hasn't been tested against measurement."], "structure": {"cell": {"a": 4.445, "c": 3.305}, "sites": [["Ta", "2e", 0, 0.5, 0.5], ["Mo", "1a", 0, 0, 0], ["Ir", "1c", 0.5, 0.5, 0]], "relaxed_in": "r²SCAN", "starting_structure": "a calculated one from the Alexandria database"}, "values": {"unscreened_plasma_energy_of_free_electrons_eV": 5.36, "least_unscreened_plasma_energy_over_polarisations_eV": 4.97, "polarisation_of_plasmon_and_onset": "along c", "lowest_plasmon_eV": 16.4, "interband_onset_eV": null, "reflectance_percent": {"450 nm": 57, "550 nm": 63, "633 nm": 64, "650 nm": 62}, "permittivity_at_633_nm": {"ε1": 15, "ε2": 50}, "interband_ε2": {"0.5 eV": 42, "0.75 eV": 27, "1 eV": 25, "1.25 eV": 29, "1.5 eV": 26, "2 eV": 51, "3 eV": 21, "5 eV": 13}, "colour_CIELAB": {"L*": 84, "a*": 0, "b*": 5, "C*": 5}, "sunlight_absorbed_by_an_opaque_piece_percent": 39, "daylight_through_a_10_nm_film_percent": 11, "width_of_hyperbolic_range_eV": 0.0, "absorption_of_a_small_sphere_in_water_um2_per_um3": {"400 to 700 nm": 9.2, "700 to 1350 nm": 3.8}, "mean_interband_ε2_from_800_to_2500_nm": 28}, "ground_state": {"method": "r²SCAN", "program": "dft", "energy_above_hull_meV_per_atom": 23, "magnetic_order": "none"}, "notes_on_the_results": {"notes": ["The free electrons' plasma energy is 5.36 eV (5.0 across c and 6.1 along c). The plasmon is given for light polarised along c, where the crystal conducts best. That polarisation's ε₁ first rises through zero at 1.00 eV, but with an ε₂ of 32 that is too damped to count as a plasmon. The lowest zero that is sharp, or has little loss, is the plasmon at 16.40 eV.", "Up to 8 eV, the mean ε₂ of the transitions between bands has a local peak of 51 at 2.0 eV. For light polarised along c, the ε₂ of the transitions between bands is already over 1 at 0.3 eV, the lowest energy that is looked at, so no onset is given. A clear window, in which it stays under 1 just above the plasmon, is looked for only where the plasmon lies under 5 eV.", "The absorption of a small sphere of it in water has no strong, clear peak between 0.5 and 5 eV, but rises to 40 μm² per μm³ by 5 eV. The sphere's plasmon needs ε₁ near −3.5 and a small ε₂.", "From 3.54 eV to 4.11 eV, ε₁ is negative for one polarisation and positive for another, and that is the widest of several such stretches. But to count as hyperbolic it has to be larger in size than ε₂ in both, and no such range is 0.05 eV wide. Within that stretch it comes nearest at 3.65 eV, where ε is 1.5 + 18i across c and −1.7 + 21i along c."]}, "run_times": {"this_property": ["r²SCAN single point with independent-particle optics (4 atoms, 882 k-points, 441-point k-mesh for the optics, 72 bands, k·p interpolation between the k-points): 60 s on 4 vCPUs (Intel Xeon)."]}}